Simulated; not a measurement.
{"material": "amorphous SiO₂/largely crystalline HfO₂ with an oxide layer of 50% Mg and 50% W, at 3.6×10¹⁴ cations/cm²", "family": "thinner and thicker dipole layers between amorphous silica and largely crystalline hafnia", "design": {"dopant": "Mg", "codopant": "W", "share": 50, "cations": 4}, "added_cations_1e14_per_cm2": {"Mg": 1.81, "W": 1.81}, "method": "Learned potentials made this structure. NEP89 quenched the two films, and PET-MAD relaxed them, and then, with every mass set to 25 u, melted the middle of the stack at 5000 K, held it at 3200 K for 4.5 ps, cooled it to 1400 K in 9 ps and then to 100 K, and relaxed it. r²SCAN at 500 eV (PAW, Γ point, dipole correction) then relaxed it for up to 12 steps, towards 0.12 eV/Å. Atoms tagged 0 stayed where the potentials put them, and those tagged 2 moved as one body. The undoped stacks' and crystalline oxides' values were calculated beforehand in the DFT code, with the same PAW files. A threshold shift is the vacuum step of a blank, which is the same stack with a layer of HfO₂, less this stack's. The blank's layer has as many cations as this one. What HSE06 adds to the blank is taken from a blank with eight. No cell was tested for whether bonds still join the silica to the hafnia.", "check_against_measurements": "At this dose the method failed its check. With La, Al and Y, mean shifts from the blank were 0.165 V off, where predicting no shift gives 0.166, though the three came out in the measured order. From the stack with no layer, which wasn't the check's zero, they were 0.05 V off. The measured values were interpolated or scaled from other doses, and the other elements and quantities are unchecked at this one. Measured with Mg alone, in other stacks: −0.2 V (Ritzenthaler et al., ICICDT 2015) and −0.5 V (Sato et al., VLSI Symposium 2008), both at unknown doses. No measured shift was compared for W.", "limits": "There is no silicon channel, gate metal or fixed charge, and the layer was put at the interface by hand. The potentials have no explicit long-range electrostatics. PET-MAD's energies favour large dipoles more than r²SCAN's do, so it probably exaggerates differences between layers. The slab's free faces can set its gap. The melt's height is fixed by an assumed volume for each oxide, which the added thickness mostly repeats.", "note": "This is one small glass. Its step scatters from glass to glass by 0.6 to 1.2 V, depending on the layer, so only the mean of many is a prediction. A state's shares are as the DFT code divides it among the atoms, and another division would give other shares.", "zero_of_the_shifts": "The blank only adds HfO₂ to HfO₂, which should shift nothing, yet its vacuum step lies 0.21 ± 0.05 V from that of the stack with no layer, for an unknown cause. So the zero of these shifts is unsure by about that much, and those from the blank were mostly more negative than the measured ones.", "threshold_shift_of_all_cells_V": {"mean": -0.209, "standard_error": 0.069, "cells": 128, "mean_from_the_stack_with_no_layer": 0.004}, "r2SCAN": {"vacuum_step_hafnia_less_silica_eV": -1.291, "slab_gap_eV": 3.145, "highest_filled_state_shares": {"O": 0.95, "Si": 0.0, "Hf": 0.05, "Mg": 0.0, "W": 0.0}, "lowest_empty_state_shares": {"O": 0.4, "Si": 0.01, "Hf": 0.02, "Mg": 0.01, "W": 0.56}, "threshold_shift_V": 0.374, "largest_force_left_eV_per_angstrom": 0.05, "dopants": {"Mg": {"effective_coordination_number": 3.75, "oxygen_bond_angstrom": 1.951, "share_of_its_oxygens_on_Si": 0.38, "share_of_its_oxygens_on_Hf": 0.62}, "W": {"effective_coordination_number": 4.15, "oxygen_bond_angstrom": 1.809, "share_of_its_oxygens_on_Si": 0.11, "share_of_its_oxygens_on_Hf": 0.67}}, "Si_O_Si_bridges": 46, "oxygens_on_one_Si": 4, "O_O_bonds": 0}, "structure_from_the_learned_potentials": {"cell_angstrom": [10.5, 10.5, 28.0], "elements": "O Si O O O O O O Si Si O O O Si O O O Si O O Si O O O Si Si O Si Si Si Si O O O O O O Si Si O Si O Si O O O O O Si Si O O O Si O O O Si O O Si O Si O O Si Si O O O O O Hf O O O Hf O O O O O O O O O Hf O Hf O O O O O O O Hf O O O O O Hf O Hf O O O Hf O Hf Hf Hf O O O Hf O Hf Hf O O O Hf Hf O Hf O Hf O O Hf O O O Hf O Hf Hf Hf O Hf O O O Mg W O W O O O O O Mg O", "tags": "110000110001111101010001101100011000100010010101110001001001010101101000212111222211222212122122111221111212222212121111211221222122111112122111111111111111", "positions_angstrom": [[9.409, 4.418, 12.657], [0.657, 1.323, 9.23], [7.84, 9.416, 5.685], [8.157, 5.403, 7.474], [1.144, 0.239, 5.931], [3.814, 4.537, 5.672], [6.615, 8.722, 10.244], [6.728, 0.889, 9.736], [5.002, 1.686, 6.207], [2.759, 5.348, 6.634], [5.724, 2.92, 5.461], [4.44, 1.529, 12.113], [4.463, 10.17, 10.146], [4.255, 10.441, 11.762], [7.33, 5.104, 11.424], [5.836, 7.024, 12.212], [7.448, 3.324, 8.982], [8.916, 5.318, 11.354], [1.737, 1.59, 8.053], [2.883, 9.867, 12.445], [8.158, 5.497, 5.846], [0.932, 2.723, 5.733], [3.029, 6.828, 6.053], [9.319, 5.006, 9.834], [9.538, 8.328, 11.771], [9.995, 9.21, 8.737], [9.707, 8.695, 10.216], [1.307, 2.334, 11.259], [6.322, 9.556, 6.251], [4.019, 7.942, 6.669], [8.679, 4.283, 8.524], [5.238, 5.769, 10.023], [9.556, 6.714, 11.819], [1.177, 5.092, 6.533], [6.14, 9.698, 7.868], [0.122, 8.522, 5.688], [3.932, 0.995, 16.854], [4.744, 5.787, 8.531], [5.435, 4.437, 5.916], [9.903, 0.354, 8.786], [5.794, 5.544, 11.517], [5.652, 0.36, 5.59], [0.051, 3.935, 6.311], [4.904, 4.341, 12.181], [9.838, 3.474, 7.706], [5.088, 2.972, 10.035], [8.956, 8.503, 7.724], [1.548, 0.826, 10.54], [1.597, 9.52, 13.376], [6.209, 2.296, 9.101], [4.578, 7.365, 8.105], [5.369, 8.294, 5.837], [9.338, 4.465, 5.357], [6.504, 8.485, 11.853], [8.583, 6.984, 5.446], [2.973, 9.179, 6.578], [0.269, 2.72, 10.01], [1.333, 9.26, 6.535], [5.412, 1.902, 7.752], [2.687, 3.232, 11.191], [9.041, 8.372, 6.102], [5.482, 9.592, 12.46], [1.845, 1.586, 6.434], [8.046, 8.691, 12.385], [5.596, 4.886, 7.478], [4.261, 3.01, 11.418], [5.957, 9.975, 9.445], [3.397, 1.702, 6.024], [0.296, 8.964, 12.551], [3.217, 5.222, 8.217], [0.969, 8.95, 8.092], [6.674, 5.241, 5.217], [6.485, 7.745, 22.357], [4.369, 2.87, 14.686], [10.441, 6.006, 22.73], [6.204, 6.054, 18.305], [0.382, 9.489, 15.972], [10.478, 4.075, 17.567], [2.383, 9.502, 22.777], [5.188, 9.494, 22.726], [2.701, 4.247, 20.953], [10.482, 4.258, 20.767], [8.869, 6.288, 19.119], [9.079, 2.216, 19.025], [2.384, 5.997, 22.771], [7.957, 0.748, 20.966], [6.483, 0.745, 22.353], [7.629, 9.499, 22.783], [1.455, 4.076, 18.894], [10.488, 0.749, 20.77], [1.961, 8.485, 14.585], [10.433, 2.51, 22.721], [2.707, 0.747, 20.962], [9.05, 9.444, 19.131], [5.238, 7.739, 20.768], [7.96, 7.752, 20.972], [2.196, 7.832, 18.449], [3.314, 7.584, 17.024], [0.485, 7.779, 17.052], [5.231, 4.244, 20.76], [2.377, 2.501, 22.772], [2.882, 4.217, 17.374], [7.141, 9.002, 15.872], [8.072, 7.233, 16.889], [5.47, 1.599, 15.855], [10.49, 7.763, 20.777], [7.342, 5.305, 14.298], [7.954, 4.253, 20.96], [3.822, 5.996, 21.244], [7.624, 2.499, 22.772], [9.072, 6.002, 21.256], [1.234, 4.251, 22.35], [6.577, 5.866, 16.253], [5.237, 0.741, 20.765], [3.918, 2.658, 19.143], [5.186, 5.99, 22.722], [7.374, 7.722, 18.829], [3.462, 9.449, 19.182], [9.902, 6.096, 17.419], [4.748, 4.528, 18.588], [5.182, 2.497, 22.719], [9.071, 9.221, 15.394], [9.31, 2.937, 14.967], [1.239, 7.752, 22.36], [1.234, 0.751, 22.355], [3.599, 5.932, 19.197], [3.823, 9.498, 21.249], [7.629, 5.995, 22.781], [9.067, 2.502, 21.247], [8.293, 4.696, 16.53], [10.439, 9.51, 22.741], [3.818, 2.498, 21.242], [6.228, 0.047, 15.047], [6.954, 2.245, 16.93], [9.938, 0.978, 16.734], [10.226, 0.532, 18.719], [1.07, 6.043, 18.72], [6.479, 4.246, 22.349], [3.021, 0.792, 18.554], [9.076, 9.502, 21.261], [2.708, 7.75, 20.965], [8.852, 2.734, 17.106], [10.135, 5.818, 15.117], [1.36, 1.991, 18.802], [1.363, 10.003, 17.854], [0.524, 2.031, 14.456], [3.306, 4.096, 15.524], [1.733, 3.432, 15.127], [9.008, 4.661, 14.438], [1.042, 0.196, 14.386], [5.807, 7.511, 15.37], [3.425, 5.646, 14.724], [5.185, 4.404, 16.566], [0.669, 2.348, 12.662], [3.667, 7.585, 15.186], [6.644, 9.199, 17.743]]}, "structure_after_r2SCAN": {"cell_angstrom": [10.5, 10.5, 28.0], "elements": "O Si O O O O O O Si Si O O O Si O O O Si O O Si O O O Si Si O Si Si Si Si O O O O O O Si Si O Si O Si O O O O O Si Si O O O Si O O O Si O O Si O Si O O Si Si O O O O O Hf O O O Hf O O O O O O O O O Hf O Hf O O O O O O O Hf O O O O O Hf O Hf O O O Hf O Hf Hf Hf O O O Hf O Hf Hf O O O Hf Hf O Hf O Hf O O Hf O O O Hf O Hf Hf Hf O Hf O O O Mg W O W O O O O O Mg O", "tags": "110000110001111101010001101100011000100010010101110001001001010101101000212111222211222212122122111221111212222212121111211221222122111112122111111111111111", "positions_angstrom": [[9.494, 4.262, 12.631], [0.68, 1.292, 9.244], [7.84, 9.416, 5.685], [8.157, 5.403, 7.474], [1.144, 0.239, 5.931], [3.814, 4.537, 5.672], [6.709, 8.704, 10.234], [6.768, 0.872, 9.722], [5.002, 1.686, 6.207], [2.759, 5.348, 6.634], [5.724, 2.92, 5.461], [4.488, 1.461, 12.117], [4.526, 10.108, 10.159], [4.343, 10.369, 11.776], [7.372, 5.023, 11.462], [5.919, 6.988, 12.189], [7.448, 3.324, 8.982], [8.962, 5.218, 11.382], [1.737, 1.59, 8.053], [2.997, 9.74, 12.452], [8.158, 5.497, 5.846], [0.932, 2.723, 5.733], [3.029, 6.828, 6.053], [9.332, 4.961, 9.842], [9.641, 8.225, 11.767], [9.995, 9.21, 8.737], [9.786, 8.652, 10.22], [1.36, 2.216, 11.295], [6.322, 9.556, 6.251], [4.019, 7.942, 6.669], [8.679, 4.283, 8.524], [5.273, 5.733, 10.016], [9.616, 6.612, 11.826], [1.177, 5.092, 6.533], [6.14, 9.698, 7.868], [0.122, 8.522, 5.688], [4.17, 0.618, 16.945], [4.744, 5.787, 8.531], [5.435, 4.437, 5.916], [9.903, 0.354, 8.786], [5.84, 5.494, 11.51], [5.652, 0.36, 5.59], [0.051, 3.935, 6.311], [4.938, 4.297, 12.178], [9.838, 3.474, 7.706], [5.103, 2.926, 10.044], [8.956, 8.503, 7.724], [1.6, 0.743, 10.508], [1.762, 9.267, 13.397], [6.224, 2.275, 9.097], [4.578, 7.365, 8.105], [5.369, 8.294, 5.837], [9.338, 4.465, 5.357], [6.611, 8.446, 11.842], [8.583, 6.984, 5.446], [2.973, 9.179, 6.578], [0.303, 2.657, 10.079], [1.333, 9.26, 6.535], [5.412, 1.902, 7.752], [2.716, 3.151, 11.242], [9.041, 8.372, 6.102], [5.608, 9.566, 12.455], [1.845, 1.586, 6.434], [8.153, 8.619, 12.376], [5.596, 4.886, 7.478], [4.297, 2.949, 11.436], [6.011, 9.948, 9.451], [3.397, 1.702, 6.024], [0.437, 8.774, 12.562], [3.217, 5.222, 8.217], [0.969, 8.95, 8.092], [6.674, 5.241, 5.217], [6.73, 7.357, 22.428], [4.64, 2.509, 14.775], [10.686, 5.619, 22.801], [6.429, 5.679, 18.398], [0.604, 9.148, 16.029], [10.71, 3.713, 17.633], [2.628, 9.115, 22.848], [5.433, 9.106, 22.798], [2.946, 3.86, 21.024], [10.727, 3.871, 20.838], [9.103, 5.902, 19.186], [9.305, 1.858, 19.095], [2.628, 5.609, 22.842], [8.202, 0.361, 21.037], [6.728, 0.358, 22.424], [7.874, 9.111, 22.854], [1.687, 3.722, 18.962], [10.733, 0.362, 20.841], [2.183, 8.183, 14.545], [10.678, 2.122, 22.792], [2.952, 0.36, 21.033], [9.291, 9.079, 19.206], [5.483, 7.352, 20.84], [8.205, 7.365, 21.044], [2.415, 7.47, 18.484], [3.515, 7.25, 17.048], [0.711, 7.415, 17.087], [5.476, 3.857, 20.832], [2.622, 2.114, 22.843], [3.122, 3.819, 17.439], [7.361, 8.634, 15.973], [8.29, 6.872, 16.973], [5.714, 1.237, 15.964], [10.735, 7.376, 20.848], [7.494, 4.952, 14.384], [8.199, 3.866, 21.031], [4.066, 5.609, 21.315], [7.869, 2.111, 22.843], [9.317, 5.615, 21.328], [1.479, 3.863, 22.421], [6.796, 5.509, 16.339], [5.482, 0.353, 20.837], [4.164, 2.263, 19.223], [5.431, 5.602, 22.793], [7.6, 7.347, 18.918], [3.663, 9.067, 19.257], [10.123, 5.734, 17.476], [4.997, 4.132, 18.661], [5.427, 2.11, 22.79], [9.296, 8.862, 15.485], [9.484, 2.62, 14.989], [1.484, 7.365, 22.431], [1.479, 0.364, 22.426], [3.817, 5.515, 19.26], [4.068, 9.11, 21.32], [7.874, 5.608, 22.852], [9.312, 2.115, 21.318], [8.518, 4.346, 16.59], [10.684, 9.123, 22.812], [4.063, 2.111, 21.314], [6.466, -0.309, 15.149], [7.178, 1.896, 17.057], [10.157, 0.64, 16.803], [10.45, 0.181, 18.788], [1.297, 5.681, 18.767], [6.724, 3.859, 22.42], [3.245, 0.422, 18.637], [9.321, 9.115, 21.332], [2.953, 7.362, 21.036], [9.082, 2.388, 17.173], [10.307, 5.489, 15.14], [1.592, 1.63, 18.883], [1.578, 9.64, 17.923], [0.707, 1.725, 14.5], [3.546, 3.726, 15.596], [1.983, 3.052, 15.174], [9.176, 4.34, 14.453], [1.222, -0.105, 14.46], [6.029, 7.158, 15.455], [3.645, 5.287, 14.808], [5.416, 4.048, 16.638], [0.755, 2.128, 12.713], [3.872, 7.234, 15.202], [6.863, 8.828, 17.844]]}, "run_times": ["melt and quench of 2 cells with the learned potential PET-MAD, 64 runs (156 atoms): 2,168 to 6,032 s each on 4 vCPUs (AMD EPYC, Intel Xeon).", "r²SCAN relaxation, 128 runs (156 atoms): 76 to 901 s each on 16 vCPUs (AMD EPYC, Intel Xeon).", "HSE06 single point, 4 runs (156 atoms): 387 to 695 s each on 16 vCPUs (AMD EPYC)."]}